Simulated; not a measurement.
{"formula": "Ni2CuZn3", "space_group": "P4/mmm", "property": "orbital make-up of the electronic states", "method": {"name": "r²SCAN, with Löwdin's projections of the states", "program": "our DFT code", "known_error": "In our tests on 61 crystals, our DFT code and VASP agreed within 0.05 eV on a centre and 1 point on a share nine times in ten, but another choice of orbitals often changes a share by 10 to 60% of itself, and typically moves a centre by 0.1 eV, or by 0.3 for an early metal's d and 0.7 for a metal's p."}, "notes": ["Our DFT code projects the states on free atoms' orbitals, made orthogonal by Löwdin's method, and our own script averages over energy, so counts and shares are approximate.", "A shell's centre is the mean energy of the middle 80% of its filled states, over all its element's atoms, and its marks are the means around their 10% and 90% points. Its count includes its share of the bonds, so a formally empty shell has one too.", "In our tests against measurement (in arXiv:1505.05245 and arXiv:2007.11150), r²SCAN put the d states of Zn and Cd 1.6 to 3.2 eV too high.", "Energies are from the Fermi level, and states are counted down to −12 eV, or −17 for Zn 3d. A shell may have gaps between its marks, so its centre is a mean and needn't be a level. Weight in a distant band can pull a mark far out, and the centre too.", "Densities of states are of both spins, and are converged to about 5%, except beside narrow peaks and in dips. Those at the Fermi level are averaged over about 0.1 eV, so beside a steep edge they take in its tail."], "caution": "Some of these results are doubtful; see the notes after them.", "values": {"filled_shells": {"Ni 3d": {"electrons_per_atom": 9.1, "centre_eV": -1.83, "lower_mark_eV": -3.4, "upper_mark_eV": -0.9}, "Cu 3d": {"electrons_per_atom": 9.8, "centre_eV": -3.44, "lower_mark_eV": -4.6, "upper_mark_eV": -2.6}, "Zn 3d": {"electrons_per_atom": 10.0, "centre_eV": -7.59, "lower_mark_eV": -8.1, "upper_mark_eV": -6.9}}, "states_at_the_fermi_level_per_eV_per_atom": 0.34, "mean_states_per_eV_per_atom_in_ranges_from_the_fermi_level": {"−1.5 to 0 eV": 1.03, "−0.3 to 0 eV": 0.34, "0 to 0.3 eV": 0.33, "0 to 1.5 eV": 0.31}, "shares_at_the_fermi_level_percent": {"Ni 3d": 46, "Cu 3d": 4, "Zn 3d": 1, "the rest": 49}, "states_at_the_fermi_level_per_eV_per_atom_of_its_element": {"Ni 3d": 0.47, "Cu 3d": 0.077, "Zn 3d": 0.009}}, "structure": {"cell": {"a": 2.689, "c": 9.846}, "sites": [["Ni", "2g", 0, 0, 0.3377], ["Cu", "1a", 0, 0, 0], ["Zn", "1d", 0.5, 0.5, 0.5], ["Zn", "2h", 0.5, 0.5, 0.1757]], "relaxed_in": "r²SCAN", "starting_structure": "a calculated one from the Alexandria database"}, "ground_state": {"method": "r²SCAN", "program": "our DFT code", "energy_above_hull_meV_per_atom": 3, "magnetic_order": "none"}, "notes_on_the_results": {"notes": ["Within 1.5 eV of the Fermi level the density of states, per eV and atom and averaged over about 0.1 eV, is highest (2.55) at −1.20 eV. It stays above half of that from −1.53 to −1.02 eV, which reaches beyond those 1.5 eV. Within 1.5 eV of the Fermi level it is lowest (0.22) at the upper end of that range.", "The rest of the states lies in shells that aren't named, such as most elements' outer s, or in no orbital, as between the atoms. At the Fermi level it is so large that the named shells are a poor description. Most metals' empty p shells aren't projected on, so their neighbours' counts and shares take in part of that weight."]}, "run_times": {"this_property": ["Our DFT code, r²SCAN single point with density of states (6 atoms, 676 k-points, 4,032-point k-mesh for the density of states): 30 s on 4 vCPUs (AMD EPYC)."]}}